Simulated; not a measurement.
{"formula": "SmCrGe3", "space_group": "P6_3/mmc", "property": "Bader charges", "method": {"name": "r²SCAN, with Bader's analysis of the density", "program": "our DFT code", "known_error": "In our tests on ten compounds of lanthanides with 4f in the core, our DFT code's charge on the lanthanide was 0.03 to 0.08 e higher than VASP's, and no other element's differed by more."}, "notes": ["A Bader charge is not an oxidation state: in a salt it's usually smaller, and in an alloy it also counts how the atoms share the space.", "Our own script averages the atoms' charges, and gives any maximum of the density on a bond between two like atoms of a non-metal or metalloid to those atoms.", "Electrons between the atoms, as in an electride, count as an atom's unless the density has a maximum there.", "The remaining notes are on the crystal's structure and ground state.", "Sm is calculated as trivalent, with its 4f electrons held in the core, so their moment and levels are left out. Its PAW file is pslibrary's, regenerated with an added f projector that was set by agreement with VASP.", "r²SCAN puts the magnetic metals Cr, Fe and Co too low in energy beside many of their compounds, so one that has been made can seem unstable, most of all where that element is among its competing phases.", "r²SCAN can give a metal moments that are too large, or that the real one lacks, and can choose the wrong order."], "values": {"mean_charges_e": {"Sm": 1.58, "Cr": 0.67, "Ge": -0.75}, "mean_basin_volumes_Å3": {"Sm": 18.5, "Cr": 11.9, "Ge": 21.3}}, "structure": {"cell": {"a": 6.114, "c": 5.832}, "sites": [["Sm", "2c", "1/3", "2/3", 0.25], ["Cr", "2a", 0, 0, 0], ["Ge", "6h", 0.8045, 0.609, 0.25]], "relaxed_in": "r²SCAN", "starting_structure": "a calculated one from the Materials Project"}, "ground_state": {"method": "r²SCAN", "program": "our DFT code", "energy_above_hull_meV_per_atom": 60, "magnetic_order_without_4f_moments": "antiferromagnetic"}, "run_times": {"this_property": ["Our DFT code, r²SCAN single point with Bader charges (20 atoms, 320 k-points, spin-polarised): 54 s on 16 vCPUs (AMD EPYC)."]}}